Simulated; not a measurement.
{"formula": "BaCoCr2O8", "space_group": "C2/m", "property": "magnetic ground state among collinear orders", "method": {"name": "r²SCAN+U (U = 2.3 eV on Co and 1 eV on Cr)", "program": "dft", "known_error": "On oxides and halides with a U in our tests, it told rightly whether a magnet has a net moment or is an antiferromagnet in 158 of 184, missed measured ordered moments by 0.3 μB on average, and gave an order to 10 of 11 that really have none. Its competing phases and elements may have used one too. Put on one zero, their energies agreed within 0.13 meV per atom in nine of ten, but about one magnetic run in fifty ended in another state."}, "notes": ["The moments are spins alone, and a site's is that within a sphere whose radius is about 0.4 of its atom's shortest bond.", "In our tests on oxides, the gap in r²SCAN with a U missed measured ones by 0.5 eV on average, and was about as often too wide as too narrow.", "With a U, an order of the d orbitals can distort a crystal far more than it really does."], "caution": "Some of these results are doubtful; see the notes after them.", "structure": {"cell": {"a": 9.372, "b": 5.47, "c": 7.195, "beta": 90.48}, "sites": [["Ba", "2a", 0, 0, 0], ["Co", "2c", 0, 0, 0.5], ["Cr", "4i", 0.3352, 0, 0.2502], ["O", "4i", 0.1702, 0, 0.324], ["O", "4i", 0.3311, 0, 0.0237], ["O", "8j", 0.0802, 0.2526, 0.6807]], "relaxed_in": "r²SCAN+U (U = 2.3 eV on Co and 1 eV on Cr)", "starting_structure": "a calculated one from the Alexandria database"}, "values": {"magnetic_order": "ferromagnetic", "kind_of_order_is_decided_in_this_method": false, "net_moment_μB_per_formula_unit": 3.0, "magnetisation_T": 0.19, "site_moments_μB": {"Co": 2.59, "Cr": 0.05}, "list_of_orders": [{"order": "spins opposed in none of the Co–Co pairs at 5.43 Å and all at 7.19 Å", "energy_meV_per_magnetic_atom": 0.0}, {"order": "parallel spins", "energy_meV_per_magnetic_atom": 0}, {"order": "spins opposed in half of the Co–Co pairs at 5.43 Å and all at 7.19 Å", "energy_meV_per_magnetic_atom": 0.8}, {"order": "spins opposed in half of the Co–Co pairs at 5.43 Å and none at 7.19 Å", "energy_meV_per_magnetic_atom": 0.8}, {"order": "spins opposed in all of the Co–Co pairs at 5.43 Å and all at 7.19 Å", "energy_meV_per_magnetic_atom": 1.5}]}, "ground_state": {"method": "r²SCAN+U", "program": "dft", "energy_above_hull_meV_per_atom": 13}, "notes_on_the_results": {"notes": ["By their coarse meshes of k-points, the list's energies can be several meV off.", "The crystal's structure is within 0.1 Å of space group P-3m1.", "The crystal's relaxation began in space group P-3m1 with 12 atoms in the primitive cell, and didn't keep that symmetry.", "The magnetic order is undecided, since the lowest states are too close to rank with confidence. One of them has opposed spins and no net moment, and the values are for another.", "This is the lowest state found from eight collinear starts. The list's distances and energies, per Co, are from rougher runs with fewer k-points, on the structure relaxed from parallel spins. With the full k-points, and relaxed only where that promised a gain, the best other state lies within 0.1 meV per Co of it. The gap depends on the order: in r²SCAN+U and on the same k-points, another state, with opposed spins and no net moment, has a gap that is 0.08 eV wider. In the rougher runs, an opposed order at +1.5 meV per Co has a gap in r²SCAN+U that is 0.38 eV wider than parallel spins'. The list leaves out further states, from +1.1 up.", "The electrons with a U may settle in several states, and this is the lowest that a search found in this cell. The orbitals with a U have less symmetry than the starting structure, and the atoms were free to follow. A run that starts from free atoms' orbitals, with high parallel spins, ends instead in a metal. That lies 57 meV per atom above the lowest state that a search of the orbitals finds, with both on a starting guess that a learned potential had relaxed and DFT hadn't."]}}